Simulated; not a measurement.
{"material": "amorphous SiO₂/largely crystalline HfO₂ with an oxide layer of 50% Nb and 50% Zr", "family": "dipole layers between amorphous silica and largely crystalline hafnia", "design": {"dopant": "Nb", "codopant": "Zr", "share": 50}, "added_cations_1e14_per_cm2": {"Nb": 3.63, "Zr": 3.63}, "method": "Learned potentials made this structure. NEP89 quenched the two films, and PET-MAD relaxed them, and then, with every mass set to 25 u, melted the middle of the stack at 5000 K, held it at 3200 K for 4.5 ps, cooled it to 1400 K in 9 ps and then to 100 K, and relaxed it. r²SCAN at 500 eV (PAW, Γ point, dipole correction) then relaxed it for up to 12 steps, towards 0.12 eV/Å. Atoms tagged 0 stayed where the potentials put them, and those tagged 2 moved as one body. The undoped stacks' and crystalline oxides' values were calculated beforehand in the DFT code, with the same PAW files. A threshold shift is the vacuum step of a blank, which is the same stack with a layer of HfO₂, less this stack's.", "check_against_measurements": "This method missed its check: for six elements, differences between mean shifts were 0.32 V off, where 0.25 was allowed and predicting no change gives 0.44. That supports a large change's direction, and not its size. The other quantities are unchecked. No measured shift was compared for Nb. No measured shift was compared for Zr.", "limits": "There is no silicon channel, gate metal or fixed charge, and the layer was put at the interface by hand. The potentials have no explicit long-range electrostatics. PET-MAD's energies favour large dipoles more than r²SCAN's do, so it probably exaggerates differences between layers. The slab's free faces can set its gap. The melt's height is fixed by an assumed volume for each oxide, which the added thickness mostly repeats.", "note": "This is one small glass. Its step scatters from glass to glass by 0.6 to 1.2 V, depending on the layer, so only the mean of many is a prediction. A state's shares are as the DFT code divides it among the atoms, and another division would give other shares.", "zero_of_the_shifts": "The blank only adds HfO₂ to HfO₂, which should shift nothing, yet its vacuum step lies 0.26 ± 0.05 V from that of the stack with no layer, for an unknown cause. So the zero of these shifts is unsure by about that much, and those from the blank were mostly more negative than the measured ones. This layer's mean shift is negative from the blank and positive from the stack with no layer, so the calculation doesn't show which way it moves a threshold.", "threshold_shift_of_all_cells_V": {"mean": -0.132, "standard_error": 0.067, "cells": 126, "mean_from_the_stack_with_no_layer": 0.133}, "r2SCAN": {"vacuum_step_hafnia_less_silica_eV": -1.099, "slab_gap_eV": 3.533, "highest_filled_state_shares": {"O": 0.95, "Si": 0.0, "Hf": 0.03, "Nb": 0.01, "Zr": 0.01}, "lowest_empty_state_shares": {"O": 0.31, "Si": 0.01, "Hf": 0.02, "Nb": 0.64, "Zr": 0.03}, "threshold_shift_V": -0.519, "largest_force_left_eV_per_angstrom": 0.114, "dopants": {"Nb": {"effective_coordination_number": 4.69, "oxygen_bond_angstrom": 1.927, "share_of_its_oxygens_on_Si": 0.16, "share_of_its_oxygens_on_Hf": 0.53}, "Zr": {"effective_coordination_number": 4.64, "oxygen_bond_angstrom": 2.042, "share_of_its_oxygens_on_Si": 0.28, "share_of_its_oxygens_on_Hf": 0.44}}, "Si_O_Si_bridges": 41, "oxygens_on_one_Si": 14, "O_O_bonds": 0}, "structure_from_the_learned_potentials": {"cell_angstrom": [10.5, 10.5, 30.0], "elements": "O O O O O O Si Si O Si Si O Si Si O O O Si O O O O O Si O Si O O O O O O Si O O Si Si Si O Si O O O O Si O O O Si O O Si Si Si O Si O O O Si O Si O O O Si O O O Si O O O Hf O Hf O O Hf O O O O O Hf Hf O O O O O O Hf O Hf O O O O Hf O O O O O O Hf Hf Hf Hf O O Hf O O O Hf Hf O O O Hf O O O Hf Hf Hf O Hf O O O Hf Hf O O Hf O O O O O Hf O Nb O O Zr Zr Nb Nb O O O Zr O O O O O O O O O O O Zr O Nb", "tags": "01001011010111000000111110000110010111011001010100001110001000111111111121122112221212221211211211112221111212112222212221212222212112111211211111111111111111111111111111", "positions_angstrom": [[6.141, 8.973, 7.597], [1.527, 8.157, 16.018], [9.391, 1.949, 9.357], [10.166, 5.298, 6.551], [0.729, 7.833, 10.267], [6.963, 2.756, 8.709], [8.353, 3.209, 9.481], [5.266, 2.322, 13.77], [1.742, 6.793, 5.779], [4.548, 8.763, 10.777], [8.683, 5.002, 7.157], [6.496, 1.772, 12.835], [9.065, 3.438, 12.494], [6.762, 8.977, 19.088], [5.403, 3.307, 6.752], [3.148, 7.397, 7.956], [1.824, 9.548, 8.28], [3.17, 6.574, 6.551], [3.683, 3.306, 8.729], [4.172, 9.455, 9.346], [6.119, 8.668, 11.265], [8.982, 1.942, 13.234], [8.655, 7.598, 11.213], [3.342, 3.395, 10.29], [4.186, 7.143, 10.592], [0.199, 6.823, 6.301], [8.494, 9.266, 6.873], [4.538, 7.1, 5.823], [6.724, 8.22, 5.302], [3.367, 1.861, 10.806], [0.189, 3.356, 12.347], [7.877, 6.436, 6.936], [0.592, 8.653, 8.867], [1.894, 4.08, 10.537], [10.077, 9.801, 9.35], [9.012, 0.41, 9.818], [10.255, 7.354, 11.496], [7.343, 9.66, 15.238], [7.638, 0.006, 9.111], [7.094, 7.37, 11.639], [5.806, 9.135, 15.237], [3.407, 5.007, 6.803], [8.854, 4.558, 8.73], [0.072, 8.054, 12.914], [5.357, 8.448, 6.24], [0.118, 5.772, 11.602], [4.016, 9.436, 6.582], [3.981, 1.543, 13.24], [8.147, 7.855, 6.091], [7.968, 3.675, 6.472], [6.979, 1.038, 6.764], [7.304, 10.127, 7.585], [3.147, 0.832, 12.054], [5.086, 5.798, 10.203], [7.68, 10.087, 13.681], [4.506, 4.257, 7.718], [0.11, 7.644, 7.703], [5.345, 5.358, 8.632], [7.787, 5.786, 16.0], [3.329, 9.028, 8.03], [9.567, 7.525, 5.323], [6.842, 2.643, 7.099], [8.249, 3.457, 11.085], [8.528, 0.374, 11.365], [3.725, 9.801, 11.786], [7.845, 0.854, 12.746], [4.424, 4.476, 10.912], [10.481, 10.491, 14.773], [6.57, 6.109, 10.74], [1.172, 4.591, 11.89], [8.512, 8.59, 15.55], [1.614, 0.885, 12.591], [10.334, 3.521, 24.697], [3.523, 4.087, 19.273], [10.207, 7.537, 20.47], [10.332, 10.212, 23.171], [5.082, 9.093, 22.884], [7.385, 2.295, 20.535], [5.0, 6.693, 20.69], [5.081, 6.371, 22.685], [5.083, 3.842, 22.875], [6.83, 3.522, 24.694], [4.968, 3.088, 20.165], [8.582, 9.097, 22.878], [5.358, 1.079, 20.404], [6.832, 4.96, 23.165], [10.334, 6.328, 24.636], [10.33, 1.078, 24.648], [0.863, 2.549, 17.578], [1.581, 9.092, 22.88], [6.784, 5.198, 21.069], [3.378, 5.304, 21.041], [1.581, 7.619, 24.268], [3.415, 0.312, 20.877], [1.455, 1.083, 20.568], [8.583, 3.846, 22.882], [10.205, 5.011, 20.8], [5.245, 9.699, 19.2], [1.591, 7.788, 18.579], [6.248, 6.182, 17.335], [5.09, 1.12, 22.687], [8.582, 6.374, 22.682], [3.329, 8.768, 24.698], [6.79, 7.821, 20.343], [10.299, 5.301, 17.739], [1.892, 0.259, 18.733], [6.9, 3.819, 19.364], [1.582, 2.372, 24.273], [8.542, 6.497, 20.531], [5.081, 7.621, 24.271], [10.122, 2.046, 20.063], [10.421, 10.326, 21.108], [10.334, 4.958, 23.165], [3.332, 6.325, 24.64], [1.586, 6.369, 22.682], [10.33, 8.769, 24.695], [3.332, 10.206, 23.17], [3.237, 9.116, 18.681], [6.831, 6.328, 24.639], [6.832, 8.77, 24.697], [8.583, 1.126, 22.687], [1.508, 6.709, 20.413], [1.584, 3.839, 22.878], [4.96, 5.669, 18.98], [3.333, 3.519, 24.695], [3.333, 4.958, 23.165], [8.581, 7.624, 24.267], [5.084, 2.374, 24.269], [3.334, 1.077, 24.64], [8.633, 0.713, 20.522], [1.578, 1.119, 22.69], [7.456, 0.503, 16.164], [2.116, 1.632, 15.259], [6.832, 10.212, 23.172], [6.855, 5.266, 14.313], [8.689, 3.351, 18.082], [7.769, 5.706, 18.841], [8.582, 2.374, 24.274], [3.351, 7.863, 20.421], [8.078, 9.908, 19.088], [6.836, 1.079, 24.647], [6.785, 10.405, 21.164], [3.56, 2.695, 17.713], [0.135, 3.753, 19.14], [6.144, 1.598, 18.411], [1.262, 6.468, 17.048], [7.582, 3.298, 15.482], [6.893, 6.894, 13.174], [3.958, 8.602, 15.65], [9.267, 4.31, 16.229], [2.317, 1.497, 17.151], [6.583, 2.147, 16.669], [2.528, 5.379, 16.214], [4.054, 7.732, 17.386], [5.281, 5.995, 15.512], [3.512, 5.469, 14.462], [3.362, 10.201, 16.82], [8.537, 4.613, 13.413], [1.983, 2.975, 20.048], [5.242, 1.918, 15.365], [10.424, 6.311, 15.58], [2.234, 4.818, 13.067], [10.406, 3.081, 15.09], [5.201, 3.982, 13.766], [1.841, 5.317, 18.91], [6.726, 8.043, 17.78], [3.398, 7.346, 14.139], [10.336, 8.289, 14.852], [6.081, 4.0, 17.49], [0.581, 1.572, 14.146]]}, "structure_after_r2SCAN": {"cell_angstrom": [10.5, 10.5, 30.0], "elements": "O O O O O O Si Si O Si Si O Si Si O O O Si O O O O O Si O Si O O O O O O Si O O Si Si Si O Si O O O O Si O O O Si O O Si Si Si O Si O O O Si O Si O O O Si O O O Si O O O Hf O Hf O O Hf O O O O O Hf Hf O O O O O O Hf O Hf O O O O Hf O O O O O O Hf Hf Hf Hf O O Hf O O O Hf Hf O O O Hf O O O Hf Hf Hf O Hf O O O Hf Hf O O Hf O O O O O Hf O Nb O O Zr Zr Nb Nb O O O Zr O O O O O O O O O O O Zr O Nb", "tags": "01001011010111000000111110000110010111011001010100001110001000111111111121122112221212221211211211112221111212112222212221212222212112111211211111111111111111111111111111", "positions_angstrom": [[6.141, 8.973, 7.597], [1.844, 8.104, 16.049], [9.391, 1.949, 9.357], [10.166, 5.298, 6.551], [0.802, 7.839, 10.252], [6.963, 2.756, 8.709], [8.363, 3.208, 9.489], [5.491, 2.254, 13.813], [1.742, 6.793, 5.779], [4.675, 8.755, 10.748], [8.683, 5.002, 7.157], [6.7, 1.716, 12.858], [9.239, 3.386, 12.475], [7.12, 8.855, 19.107], [5.403, 3.307, 6.752], [3.148, 7.397, 7.956], [1.824, 9.548, 8.28], [3.17, 6.574, 6.551], [3.683, 3.306, 8.729], [4.172, 9.455, 9.346], [6.258, 8.634, 11.21], [9.186, 1.887, 13.22], [8.796, 7.555, 11.259], [3.493, 3.384, 10.316], [4.298, 7.137, 10.591], [0.199, 6.823, 6.301], [8.494, 9.266, 6.873], [4.538, 7.1, 5.823], [6.724, 8.22, 5.302], [3.605, 1.862, 10.839], [0.358, 3.319, 12.324], [7.877, 6.436, 6.936], [0.592, 8.653, 8.867], [2.062, 4.07, 10.589], [10.077, 9.801, 9.35], [9.023, 0.409, 9.804], [10.4, 7.327, 11.516], [7.668, 9.591, 15.263], [7.638, 0.006, 9.111], [7.219, 7.328, 11.609], [6.144, 9.047, 15.313], [3.407, 5.007, 6.803], [8.854, 4.558, 8.73], [0.288, 8.013, 12.919], [5.357, 8.448, 6.24], [0.291, 5.755, 11.612], [4.016, 9.436, 6.582], [4.199, 1.487, 13.284], [8.147, 7.855, 6.091], [7.968, 3.675, 6.472], [6.979, 1.038, 6.764], [7.304, 10.127, 7.585], [3.369, 0.824, 12.07], [5.191, 5.795, 10.201], [7.927, 10.016, 13.694], [4.506, 4.257, 7.718], [0.11, 7.644, 7.703], [5.345, 5.358, 8.632], [8.075, 5.75, 15.955], [3.329, 9.028, 8.03], [9.567, 7.525, 5.323], [6.842, 2.643, 7.099], [8.348, 3.438, 11.104], [8.615, 0.335, 11.355], [3.923, 9.796, 11.794], [8.034, 0.796, 12.775], [4.588, 4.456, 10.923], [10.73, 10.439, 14.747], [6.7, 6.106, 10.658], [1.336, 4.578, 11.934], [8.837, 8.524, 15.568], [1.83, 0.89, 12.574], [10.703, 3.341, 24.667], [3.867, 3.961, 19.248], [10.575, 7.38, 20.497], [10.701, 10.032, 23.142], [5.452, 8.913, 22.854], [7.728, 2.161, 20.545], [5.362, 6.56, 20.681], [5.451, 6.191, 22.655], [5.452, 3.662, 22.845], [7.199, 3.342, 24.664], [5.293, 2.941, 20.134], [8.951, 8.917, 22.849], [5.722, 0.939, 20.394], [7.201, 4.78, 23.135], [10.704, 6.148, 24.607], [10.699, 0.898, 24.619], [1.186, 2.45, 17.551], [1.95, 8.912, 22.85], [7.145, 5.045, 21.042], [3.734, 5.163, 21.017], [1.95, 7.439, 24.239], [3.76, 0.143, 20.812], [1.797, 0.98, 20.544], [8.952, 3.666, 22.853], [10.543, 4.85, 20.782], [5.609, 9.59, 19.189], [1.926, 7.705, 18.614], [6.569, 6.08, 17.34], [5.459, 0.94, 22.658], [8.951, 6.194, 22.652], [3.698, 8.588, 24.669], [7.147, 7.688, 20.351], [10.618, 5.234, 17.753], [2.209, 0.174, 18.709], [7.241, 3.678, 19.36], [1.951, 2.192, 24.244], [8.912, 6.346, 20.511], [5.451, 7.441, 24.242], [10.47, 1.917, 20.016], [10.784, 10.195, 21.077], [10.703, 4.778, 23.136], [3.702, 6.145, 24.611], [1.956, 6.189, 22.653], [10.7, 8.589, 24.666], [3.701, 10.026, 23.141], [3.566, 9.049, 18.725], [7.2, 6.148, 24.61], [7.202, 8.59, 24.668], [8.952, 0.946, 22.658], [1.884, 6.577, 20.417], [1.953, 3.659, 22.849], [5.288, 5.553, 18.968], [3.702, 3.339, 24.666], [3.702, 4.778, 23.136], [8.95, 7.444, 24.237], [5.453, 2.194, 24.24], [3.704, 0.897, 24.61], [9.0, 0.585, 20.496], [1.947, 0.939, 22.661], [7.825, 0.446, 16.157], [2.356, 1.571, 15.234], [7.202, 10.032, 23.143], [7.084, 5.203, 14.31], [9.018, 3.246, 18.039], [8.11, 5.579, 18.818], [8.952, 2.194, 24.244], [3.725, 7.733, 20.422], [8.448, 9.769, 19.067], [7.206, 0.899, 24.618], [7.153, 10.249, 21.129], [3.892, 2.596, 17.668], [0.474, 3.634, 19.107], [6.529, 1.511, 18.41], [1.584, 6.406, 17.077], [7.856, 3.269, 15.459], [6.984, 6.802, 13.123], [4.285, 8.518, 15.683], [9.555, 4.299, 16.22], [2.64, 1.404, 17.109], [6.937, 2.075, 16.664], [2.824, 5.318, 16.214], [4.36, 7.66, 17.424], [5.54, 5.911, 15.544], [3.769, 5.408, 14.452], [3.68, 10.122, 16.819], [8.763, 4.581, 13.398], [2.32, 2.874, 20.026], [5.558, 1.825, 15.387], [10.734, 6.266, 15.599], [2.391, 4.795, 13.12], [10.664, 3.049, 15.08], [5.427, 3.907, 13.787], [2.192, 5.221, 18.882], [7.059, 7.924, 17.8], [3.695, 7.287, 14.154], [10.655, 8.237, 14.876], [6.409, 3.901, 17.496], [0.805, 1.53, 14.134]]}, "run_times": ["melt and quench of 2 cells with the learned potential PET-MAD, 64 runs (170 atoms): 2,002 to 7,638 s each on 4 vCPUs (AMD EPYC, Intel Xeon).", "r²SCAN relaxation, 128 runs (170 atoms): 120 to 1,322 s each on 16 vCPUs (AMD EPYC, Intel Xeon).", "HSE06 single point, 4 runs (170 atoms): 693 to 792 s each on 16 vCPUs (AMD EPYC)."]}